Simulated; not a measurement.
{"formula": "KPbO2", "space_group": "P-1", "property": "relaxed structure and formation energy", "method": {"name": "r²SCAN", "program": "dft", "known_error": "On oxides and halides in our tests, it missed measured formation enthalpies by 0.07 eV per atom and volumes by 1% on average. Its competing phases and elements may have used any of our builds. Put on one zero, their energies agreed within 0.13 meV per atom in nine of ten, but about one magnetic run in fifty ended in another state."}, "notes": ["A learned potential took the relaxation's first steps, and DFT finished it. No distortion of lower symmetry was looked for, except any that an order of spins or orbitals brings, so the crystal may be unstable against one.", "The values with spin–orbit coupling rest on a further run, with no atom moved. All the others leave it out. In our tests on four compounds of Pb, formation energies lay 0.12 eV per atom below measured enthalpies on average without the coupling, and 0.03 below with it.", "The hull is built from a list of measured and predicted phases of these elements, in the same method. Most of those were relaxed by a learned potential and then loosely by DFT, which in a few left the potential's cell as it was.", "Without spin–orbit coupling, which lowers free atoms of Tl, Pb, Bi and Po, the cohesive energy is too high.", "A label such as K1 counts that element's sites, in the structure's order.", "The formation energy is relative to bcc K, fcc Pb and O₂ molecules.", "Our list of phases has no other structure of this formula, so none was compared.", "The gap in r²SCAN is typically 20 to 30% too narrow, by our tests."], "structure": {"cell": {"a": 6.463, "b": 6.992, "c": 7.503, "alpha": 117.31, "beta": 94.05, "gamma": 104.98}, "sites": [["K", "2i", 0.0231, 0.2467, 0.2468], ["K", "2i", 0.4682, 0.7486, 0.4943], ["Pb", "2i", 0.0616, 0.2676, 0.7564], ["Pb", "2i", 0.4912, 0.7593, 0.999], ["O", "2i", 0.2768, 0.5277, 0.6971], ["O", "2i", 0.2857, 0.4761, 0.0667], ["O", "2i", 0.2896, 0.0692, 0.7066], ["O", "2i", 0.3116, 0.0091, 0.0972]], "relaxed_in": "r²SCAN", "before_relaxation": {"source": "a measured one from the Crystallography Open Database", "space_group": "P-1", "cell": {"a": 6.971, "b": 7.486, "c": 12.728, "alpha": 105.24, "beta": 90.77, "gamma": 117.31}, "sites": [["K", "2i", 0.0044, 0.2498, 0.26], ["K", "2i", 0.2232, 0.7197, 0.9791], ["K", "2i", 0.2548, 0.7506, 0.506], ["K", "2i", 0.4729, 0.2283, 0.2272], ["Pb", "2i", 0.0165, 0.7536, 0.2549], ["Pb", "2i", 0.2352, 0.2229, 0.9721], ["Pb", "2i", 0.2597, 0.269, 0.5346], ["Pb", "2i", 0.488, 0.7467, 0.2466], ["O", "2i", 0.0806, 0.932, 0.1443], ["O", "2i", 0.0994, 0.4378, 0.6398], ["O", "2i", 0.1495, 0.5641, 0.1628], ["O", "2i", 0.1604, 0.0674, 0.6462], ["O", "2i", 0.3328, 0.4283, 0.8607], ["O", "2i", 0.3591, 0.9516, 0.3525], ["O", "2i", 0.3793, 0.0625, 0.8598], ["O", "2i", 0.4271, 0.5609, 0.3528]]}}, "values": {"formation_energy_eV_per_atom": -1.368, "energy_above_hull_meV_per_atom": 0, "cohesive_energy_eV_per_atom": 3.71, "band_gap_eV": 1.89, "gap_is_direct": false, "least_direct_gap_eV": 2.01, "density_g_per_cm3": 6.51, "volume_Å3_per_atom": 17.74, "magnetic_order": "none", "formation_energy_with_spin_orbit_eV_per_atom": -1.313, "band_gap_with_spin_orbit_eV": 1.91, "least_direct_gap_with_spin_orbit_eV": 2.02, "dimensions_of_bonding": 3, "is_polar": false, "nearest_neighbours_Å": {"Pb–O": 2.14, "K–O": 2.69}, "neighbours": {"K1": "6 O at 2.74 to 3.07 Å [KO₆ octahedron, uneven bonds, angles 70 to 101°]", "K2": "6 O at 2.69 to 2.83 Å", "Pb1": "3 O (1 at 2.21 and 2 at 2.23 Å) [PbO₃ trigonal pyramid]", "Pb2": "6 O at 2.14 to 2.37 Å [PbO₆ octahedron, uneven bonds, angles 79 to 103°]", "O1": "2 Pb at 2.17 and 2.23 Å (101° apart) and 4 K at 2.74 to 3.07 Å", "O2": "3 Pb (1 at 2.23 and 2 at 2.37 Å) and 2 K at 2.83 and 2.86 Å", "O3 and O4": "2 Pb at 2.14 to 2.22 Å (97 to 103° apart) and 3 K at 2.69 to 2.77 Å"}, "shortest_distances_of_other_pairs_Å": {"Pb–Pb": 3.33, "K–K": 3.39, "K–Pb": 3.48}, "lowest_mixture_of_other_formulas": [{"formula": "K2PbO3", "space_group": "P6_3/mcm", "share_of_atoms": 0.75, "formation_energy_eV_per_atom": -1.402, "structure_is_from": "the Materials Project"}, {"formula": "PbO", "space_group": "P4/nmm", "share_of_atoms": 0.25, "formation_energy_eV_per_atom": -1.248, "structure_is_from": "the Materials Project"}], "energy_above_that_mixture_meV_per_atom": -5}, "measured": ["Measured at an unlisted temperature: a = 6.971 Å, b = 7.486 Å, c = 12.728 Å, α = 105.24°, β = 90.77° and γ = 117.31° (Stoll and Hoppe, Zeitschrift für anorganische und allgemeine Chemie 549, 87, 1987; COD 1541010). The relaxed volume is 0.9% larger. The relaxed crystal is more symmetric than the measured one: its cell's shape differs by strains of up to 0.3%, and its atoms are displaced by up to 0.14 Å. The measured crystal has twice as many atoms in its primitive cell.", "Measured: volume 17.58 Å³/atom (diffraction)."], "notes_on_the_results": {"notes": ["The crystal's relaxation began in space group P-1 with 32 atoms in the primitive cell, and ended within 0.03 Å of a smaller cell in that group.", "Through its 3 O, Pb1 shares edges with 2 Pb. Through its 6 O, Pb2 shares edges with 4 Pb. That count leaves out K.", "The relaxed crystal is itself among the listed phases, one from the Materials Project, and the Materials Project or the COD lists a sample in its space group.", "No moments survive from a start with parallel spins.", "The band gap is indirect, from the zone-boundary point k = (0.5, 0, −0.5) to the zone-boundary point k = (0.5, 0, 0). The least direct gap lies at the zone-boundary point k = (0.5, 0, −0.5). Here k is in the reciprocal axes of the conventional cell."]}, "run_times": {"relaxation_and_ground_state": ["The learned potential PET-MAD, first guess at the structure, which DFT may not use (32 atoms): 18 s on 4 vCPUs (AMD EPYC).", "r²SCAN single point, 3 runs: from 8 s (16 atoms, 36 k-points, spin-polarised) to 14 s (32 atoms, 18 k-points, spin-polarised) on 16 vCPUs (AMD EPYC), summing to 34 s.", "r²SCAN single point (16 atoms, 3×3×3 k-mesh): 9 s on 4 vCPUs (AMD EPYC).", "r²SCAN relaxation, 4 runs: from 8 s (16 atoms, 36 k-points, 2 steps) to 35 s (32 atoms, 80 k-points, 2 steps) on 16 vCPUs, summing to 79 s.", "r²SCAN single point with band energies, 2 runs (16 atoms, 36 k-points): 7 s (bands at 59 k-points) and 12 s (bands at 156 k-points) on 16 vCPUs.", "r²SCAN single point with band energies (16 atoms, 36 k-points, bands at 15 k-points): 14 s on 4 vCPUs (AMD EPYC).", "r²SCAN+SOC single point with band energies (16 atoms, 3×3×3 k-mesh, bands at 14 k-points): 14 s on 16 vCPUs (AMD EPYC).", "Together these used 42 vCPU-minutes."]}}